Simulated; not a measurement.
{"formula": "HfZrO", "space_group": "P2_1/c", "property": "surface energy and work function", "of": {"face": "(1 0 0)", "termination": "Hf, with O at 0.62 Å beneath it as cut"}, "method": {"name": "r²SCAN on a slab", "program": "dft", "known_error": "In our r²SCAN tests, work functions were 0.2 eV too low on average and up to 0.7 (37 faces of 16 crystals), and five elements' mean surface energies within 21% of measurement; compounds' are untested."}, "notes": ["The surface stress is rough: in our test on one face of a metal, it went from 0.8 to 1.9 N/m with the mesh and the thickness.", "The slab is bare and stoichiometric. A learned potential (PET-OMat) chose its cut and starting positions, from which r²SCAN relaxed it. A reconstruction may have been missed, and no other thickness was tried.", "The values leave out spin–orbit coupling."], "structure": {"cell": {"a": 6.029, "b": 5.729, "c": 6.027, "beta": 116.17}, "sites": [["Hf", "4e", 0.1298, 0.1611, 0.3695], ["Zr", "4e", 0.3687, 0.6588, 0.631], ["O", "4e", 0.244, 0.0021, 0.7456]], "relaxed_in": "r²SCAN", "starting_structure": "a calculated one from the Alexandria database", "slab": {"atoms": 24, "thickness_A": 10.8, "surface_cell": {"a": 5.73, "b": 6.03, "gamma": 90.0}}}, "values": {"surface_energy_J_per_m2": 1.91, "work_function_eV": 3.43, "tensile_surface_stress_averaged_over_directions_N_per_m": 1.3, "outer_atoms_move_out_from_slab_middle_A": {"Hf": -0.23}}, "ground_state": {"method": "r²SCAN", "program": "dft", "energy_above_hull_meV_per_atom": 37, "magnetic_order": "none"}, "notes_on_the_results": {"notes": ["The cut breaks 23.2 Hf–Zr (3.18 Å), 17.4 Hf–Hf (3.24 to 3.28 Å) and 11.6 Hf–O (2.25 Å) bonds per nm², for the two new faces together.", "The remaining notes are on the crystal's structure and ground state.", "Another structure of this formula, one from Alexandria in space group P2_1/c too but with its atoms arranged differently, lies 14 meV per atom below the crystal."]}, "run_times": {"this_property": ["The learned potential PET-OMat, first guess at the structure, which DFT may not use (12 atoms): 8 s on 4 vCPUs (AMD EPYC).", "The learned potential PET-OMat, screening and relaxations of candidate slabs, 3 runs (at most 112 atoms): from 40 s (1 face) to 4.3 min (15 faces) on 16 vCPUs, summing to 5.8 min.", "r²SCAN relaxation in a fixed cell, 5 runs (cell with vacuum): from 33 s (24 atoms, 42 k-points, 5 steps) to 3.3 min (84 atoms, 12 k-points, 6 steps) on 16 vCPUs (Intel Xeon), summing to 7.0 min.", "r²SCAN single point, 8 runs: from 39 s (12 atoms, 1,080 k-points) to 4.4 min (84 atoms, 30 k-points, cell with vacuum) on 16 vCPUs (Intel Xeon), summing to 11 min.", "Together these used 6.2 vCPU-hours.", "These runs were for 5 cuts of its faces together."]}}